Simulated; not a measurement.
{"material": "Cmcm LaRh(010) on Fm-3m TaN(100)", "family": "joints between two conductors", "design": {"substrate": "TaN Fm-3m", "film": "LaRh", "fit": 1}, "method": "One abrupt interface between two stoichiometric slabs in vacuum, at 0 K, with the film strained to the substrate. Indices are on the axes of each space group's standard setting. Each crystal was relaxed beforehand in r²SCAN+rVV10 in VASP. The learned potential PET-MAD ranked its faces and endings, and with D3 chose the arrangement, and but for magnetic metals and some other magnets set the film's thinning and inner displacements and each slab's far face, which DFT holds as they are. r²SCAN+rVV10 in our DFT code (PAW, 480 eV, dipole correction) relaxed up to 6 Å on each side of the interface, and the same atoms of each slab alone, for up to three pairs of endings. The values are those of the pair with the highest work of separation less the cost of its two cuts, which is the potential's less what the bare slabs gain in DFT.", "check_against_measurements": {"summary": "The works were compared with published values for 30 pairs. The 6 pairs of solid elements, whose values rest on estimated surface energies, were 0.27 J/m² off (root mean square), but the 24 of a metal on a carbide, nitride or boride, mostly measured as liquid drops and then raised by 28% (the median by which the solid metals' calculated surface energies exceed their liquids' measured surface tensions), were 1.3 J/m² too high on average, and their differences hardly beat predicting none (1.15 against 1.26 J/m²). The work functions of 41 faces, nearly all of elements, were 0.31 eV off, and 0.11 eV too low on average. Works between other compounds, and the distance, are unchecked. About a fifth of the library was added after this comparison: most of its magnets, ordered alloys and semimetals, every crystal of over 24 atoms, and those with Pr, Nd or a noble gas.", "properties": {"work of separation": {"bar": "missed, with an error in a change of 1.18 J/m², against a bar of 0.45 and 1.44 for predicting no change", "least_change_taken_as_resolved": "1.45 J/m²"}, "contact potential": {"bar": "missed, with an error in a change of 0.41 eV, against a bar of 0.30 and 0.82 for predicting no change", "least_change_taken_as_resolved": "0.45 eV"}}}, "warnings": ["Nothing tests how far the two crystals would react in time, or whether this interface could be grown. Other faces, endings or oxygen contents can give very different values."], "substrate": {"formula": "TaN", "space_group": "Fm-3m", "lattice_lengths_A": [4.389, 4.389, 4.389], "face": "(100)", "cells_in_the_ending": 1, "outer_planes_before_relaxing": "TaN, TaN at 2.2 Å", "on_the_relaxed_bare_face": "each element's outermost atom lies at a depth of 0.0 Å for N and 0.4 Å for Ta", "bare_work_function_eV": 3.09}, "film": {"formula": "LaRh", "space_group": "Cmcm", "lattice_lengths_A": [3.966, 11.513, 4.098], "face": "(010)", "cells_in_the_ending": 1, "outer_planes_before_relaxing": "La, Rh at 0.6 Å, Rh at 2.6 Å", "on_the_relaxed_bare_face": "each element's outermost atom lies at a depth of 0.0 Å for La and 0.7 Å for Rh", "note": "The lattice lengths are the unstrained crystal's, and the bare levels the strained film's.", "bare_work_function_eV": 2.71}, "fit": "5 cells of LaRh(010) on 8 of TaN(100), with [10-2] along [001], in 77.0 Å² and 136 atoms; the film is strained by −1.0% and −4.2% in the plane and +4.2% along its normal", "values": {"work_of_separation_J_per_m2": 1.48, "shortest_distance_across_A": 2.06, "contact_potential_eV": -0.38}, "standard_errors": {}, "definitions": {"work_of_separation_J_per_m2": "The energy to part the interface into two relaxed slabs, with the film still strained.", "shortest_distance_across_A": "The shortest distance between an atom of the substrate and one of the film.", "contact_potential_eV": "The film's work function less the substrate's, on the bare faces that join."}, "search": ["the learned potential PET-MAD, with D3's dispersion, relaxed 32 placings, and has a work of separation of 1.56 J/m² for this one", "TaN ends, before relaxing and in one cell of its face, in TaN, TaN at 2.2 Å", "LaRh ends, before relaxing and in one cell of its face, in La, Rh at 0.6 Å, Rh at 2.6 Å"], "other_endings": [], "bonding": "shortest distance across 2.06 Å (Rh–N, the film's atom first); contacts within 1.17 times their covalent radii and 0.7 Å of both atoms' shortest: Rh–N 1.3 per nm² at 2.06 Å, La–N 7.8 per nm² at 2.54–3.24 Å, La–Ta 6.5 per nm² at 3.15–3.43 Å, Rh–Ta 5.2 per nm² at 3.21–3.38 Å", "structure": {"cell_A": [[6.206, 6.206, 0.0], [-6.206, 6.206, 0.0], [0.0, 0.0, 36.0]], "symbols": "Ta N Ta N Ta N Ta N Ta N Ta N Ta N Ta N Ta N Ta N Ta N Ta N Ta N Ta N Ta N Ta N Ta N Ta N Ta N Ta N Ta N Ta N Ta N Ta N Ta N Ta N Ta N Ta N Ta N Ta N Ta N Ta N Ta N Ta N Ta N Ta N Ta N Ta N Ta N Ta N Ta N Ta N Ta N Ta N Ta N Ta N Ta N Ta N La Rh Rh La La Rh Rh La La Rh Rh La La Rh Rh La La Rh Rh La La Rh Rh La La Rh Rh La La Rh Rh La La Rh Rh La La Rh Rh La", "substrate_atoms": 96, "positions_from_the_learned_potential_A": [[-1.83, 4.55, 6.89], [2.83, 9.21, 6.53], [2.87, 9.23, 8.82], [-1.79, 4.58, 9.07], [-1.84, 4.57, 11.28], [2.8, 9.22, 11.07], [2.94, 9.19, 13.28], [-1.86, 4.68, 13.54], [-1.86, 4.66, 15.75], [2.94, 9.2, 15.52], [2.84, 9.14, 17.81], [-1.76, 4.42, 17.93], [-1.83, 7.65, 6.89], [-3.38, 6.11, 6.53], [-3.34, 6.13, 8.82], [-1.79, 7.68, 9.07], [-1.84, 7.67, 11.28], [-3.4, 6.11, 11.07], [-3.4, 6.21, 13.28], [-1.69, 7.62, 13.54], [-1.72, 7.65, 15.75], [-3.42, 6.23, 15.52], [-3.21, 6.14, 17.83], [-1.79, 7.72, 17.98], [1.27, 1.45, 6.89], [5.93, 6.11, 6.53], [5.97, 6.13, 8.82], [1.31, 1.48, 9.07], [1.26, 1.46, 11.28], [5.91, 6.11, 11.07], [6.06, 6.08, 13.28], [1.25, 1.58, 13.53], [1.26, 1.54, 15.74], [6.04, 6.07, 15.53], [6.0, 6.26, 17.81], [1.5, 1.51, 17.93], [1.27, 4.55, 6.89], [-0.28, 3.0, 6.53], [-0.24, 3.02, 8.82], [1.31, 4.58, 9.07], [1.26, 4.57, 11.28], [-0.3, 3.01, 11.07], [-0.3, 3.11, 13.27], [1.41, 4.52, 13.53], [1.38, 4.53, 15.68], [-0.33, 3.13, 15.48], [-0.09, 2.93, 17.69], [1.3, 4.6, 17.93], [1.27, 7.65, 6.89], [-0.28, 6.11, 6.53], [-0.24, 6.13, 8.82], [1.31, 7.68, 9.07], [1.26, 7.67, 11.28], [-0.3, 6.11, 11.07], [-0.16, 6.08, 13.27], [1.24, 7.79, 13.55], [1.26, 7.78, 15.76], [-0.15, 6.1, 15.47], [-0.3, 6.01, 17.66], [1.15, 7.69, 17.98], [1.27, 10.76, 6.89], [-0.28, 9.21, 6.53], [-0.24, 9.23, 8.82], [1.31, 10.79, 9.07], [1.26, 10.77, 11.28], [-0.3, 9.22, 11.07], [-0.29, 9.33, 13.28], [1.41, 10.73, 13.57], [1.38, 10.75, 15.82], [-0.29, 9.33, 15.53], [-0.35, 9.27, 17.81], [1.32, 10.81, 18.01], [4.38, 4.55, 6.89], [2.83, 3.0, 6.53], [2.87, 3.02, 8.82], [4.42, 4.58, 9.07], [4.36, 4.57, 11.28], [2.8, 3.01, 11.07], [2.96, 2.97, 13.27], [4.35, 4.69, 13.54], [4.37, 4.66, 15.74], [2.94, 2.95, 15.46], [2.94, 3.22, 17.66], [4.42, 4.76, 17.96], [4.38, 7.65, 6.89], [2.83, 6.11, 6.53], [2.87, 6.13, 8.82], [4.42, 7.68, 9.07], [4.36, 7.67, 11.28], [2.8, 6.11, 11.07], [2.8, 6.23, 13.27], [4.51, 7.62, 13.54], [4.48, 7.64, 15.74], [2.81, 6.22, 15.48], [2.72, 6.24, 17.68], [4.4, 7.7, 17.96], [-2.41, 5.86, 29.47], [1.32, 10.83, 28.88], [-0.54, 5.24, 26.79], [-3.03, 4.0, 26.23], [-0.61, 5.27, 23.69], [-3.07, 4.03, 23.13], [-2.54, 6.0, 20.98], [1.32, 10.83, 20.58], [2.56, 8.34, 29.47], [0.07, 7.1, 28.88], [4.42, 7.72, 26.79], [1.94, 6.48, 26.23], [4.43, 7.73, 23.55], [1.84, 5.98, 22.6], [2.69, 8.3, 20.98], [0.24, 7.22, 20.54], [1.32, 4.62, 29.47], [-1.17, 3.38, 28.88], [3.18, 4.0, 26.79], [0.7, 2.76, 26.23], [3.23, 3.97, 23.68], [0.78, 3.24, 22.6], [1.34, 4.6, 19.99], [-1.36, 3.59, 20.52], [0.08, 0.9, 29.47], [3.8, 5.86, 28.88], [-4.27, 6.48, 26.79], [-0.55, 11.44, 26.23], [-4.33, 6.57, 23.66], [-0.5, 11.44, 23.14], [-0.06, 0.95, 20.93], [3.99, 5.65, 20.54], [-1.16, 9.58, 29.47], [-3.65, 8.34, 28.88], [0.7, 8.96, 26.79], [-1.79, 7.72, 26.23], [0.75, 8.89, 23.66], [-1.8, 7.71, 23.12], [-1.02, 9.45, 21.04], [-3.79, 8.23, 20.52]], "relaxed_positions_A": [[-1.83, 4.55, 6.89], [2.83, 9.21, 6.53], [2.87, 9.23, 8.82], [-1.79, 4.58, 9.07], [-1.84, 4.57, 11.28], [2.8, 9.22, 11.07], [3.04, 9.24, 13.27], [-1.66, 4.62, 13.53], [-1.74, 4.64, 15.78], [3.03, 9.24, 15.54], [2.94, 9.17, 17.81], [-1.58, 4.41, 18.0], [-1.83, 7.65, 6.89], [-3.38, 6.11, 6.53], [-3.34, 6.13, 8.82], [-1.79, 7.68, 9.07], [-1.84, 7.67, 11.28], [-3.4, 6.11, 11.07], [-3.14, 6.23, 13.26], [-1.53, 7.73, 13.51], [-1.62, 7.73, 15.71], [-3.23, 6.23, 15.52], [-3.03, 6.08, 17.79], [-1.65, 7.71, 17.93], [1.27, 1.45, 6.89], [5.93, 6.11, 6.53], [5.97, 6.13, 8.82], [1.31, 1.48, 9.07], [1.26, 1.46, 11.28], [5.91, 6.11, 11.07], [6.17, 6.09, 13.27], [1.43, 1.5, 13.5], [1.35, 1.47, 15.75], [6.08, 6.06, 15.53], [6.23, 6.32, 17.79], [1.69, 1.52, 17.94], [1.27, 4.55, 6.89], [-0.28, 3.0, 6.53], [-0.24, 3.02, 8.82], [1.31, 4.58, 9.07], [1.26, 4.57, 11.28], [-0.3, 3.01, 11.07], [-0.03, 3.15, 13.26], [1.58, 4.63, 13.51], [1.49, 4.62, 15.67], [-0.13, 3.14, 15.49], [0.06, 2.92, 17.66], [1.43, 4.58, 18.04], [1.27, 7.65, 6.89], [-0.28, 6.11, 6.53], [-0.24, 6.13, 8.82], [1.31, 7.68, 9.07], [1.26, 7.67, 11.28], [-0.3, 6.11, 11.07], [-0.06, 6.09, 13.26], [1.45, 7.72, 13.5], [1.43, 7.73, 15.75], [-0.09, 6.16, 15.48], [-0.14, 6.02, 17.63], [1.29, 7.7, 17.99], [1.27, 10.76, 6.89], [-0.28, 9.21, 6.53], [-0.24, 9.23, 8.82], [1.31, 10.79, 9.07], [1.26, 10.77, 11.28], [-0.3, 9.22, 11.07], [-0.01, 9.35, 13.26], [1.56, 10.84, 13.57], [1.51, 10.82, 15.84], [-0.05, 9.3, 15.54], [-0.23, 9.3, 17.81], [1.46, 10.82, 18.06], [4.38, 4.55, 6.89], [2.83, 3.0, 6.53], [2.87, 3.02, 8.82], [4.42, 4.58, 9.07], [4.36, 4.57, 11.28], [2.8, 3.01, 11.07], [3.05, 2.98, 13.26], [4.55, 4.6, 13.48], [4.51, 4.54, 15.7], [2.96, 2.96, 15.46], [3.07, 3.22, 17.6], [4.57, 4.79, 17.9], [4.38, 7.65, 6.89], [2.83, 6.11, 6.53], [2.87, 6.13, 8.82], [4.42, 7.68, 9.07], [4.36, 7.67, 11.28], [2.8, 6.11, 11.07], [3.07, 6.25, 13.26], [4.67, 7.74, 13.48], [4.62, 7.72, 15.67], [3.07, 6.2, 15.48], [2.85, 6.17, 17.64], [4.53, 7.68, 17.82], [-2.2, 5.94, 29.61], [1.53, 10.91, 29.02], [-0.33, 5.32, 26.93], [-2.82, 4.08, 26.37], [-0.32, 5.33, 23.75], [-2.83, 4.08, 23.18], [-2.25, 6.07, 21.08], [1.48, 10.88, 20.6], [2.77, 8.42, 29.61], [0.28, 7.18, 29.02], [4.63, 7.8, 26.93], [2.15, 6.56, 26.37], [4.64, 7.8, 23.66], [2.15, 6.41, 23.0], [2.89, 8.41, 20.99], [0.49, 7.27, 20.53], [1.53, 4.7, 29.61], [-0.96, 3.46, 29.02], [3.39, 4.08, 26.93], [0.9, 2.84, 26.37], [3.38, 4.06, 23.71], [0.91, 2.98, 22.95], [1.56, 4.67, 20.09], [-1.17, 3.7, 20.52], [0.29, 0.98, 29.61], [4.01, 5.94, 29.02], [-4.06, 6.56, 26.93], [-0.34, 11.52, 26.37], [-4.09, 6.6, 23.74], [-0.34, 11.54, 23.13], [0.13, 1.04, 20.87], [4.2, 5.74, 20.49], [-0.95, 9.66, 29.61], [-3.44, 8.42, 29.02], [0.91, 9.04, 26.93], [-1.58, 7.8, 26.37], [0.93, 9.01, 23.76], [-1.57, 7.81, 23.16], [-0.9, 9.46, 21.0], [-3.59, 8.24, 20.48]], "largest_force_eV_per_A": 0.077}, "run_times": ["structure search with the learned potential PET-MAD and D3 (136 atoms): 253 s on 16 vCPUs (AMD EPYC).", "r²SCAN+rVV10 relaxation of a slab in our DFT code, 3 runs (96 to 136 atoms): 158 to 747 s each on 16 vCPUs (AMD EPYC, Intel Xeon).", "r²SCAN+rVV10 single point of a slab in our DFT code, 2 runs (96 to 136 atoms): 88 to 384 s each on 16 vCPUs (AMD EPYC).", "r²SCAN+rVV10 relaxation of a slab in our DFT code (40 atoms): 124 s on 16 vCPUs (AMD EPYC).", "r²SCAN+rVV10 single point of a slab in our DFT code (40 atoms): 102 s on 16 vCPUs (AMD EPYC)."]}